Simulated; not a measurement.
{"formula": "La2Ir3PtSi4", "space_group": "P-4m2", "property": "orbital make-up of the electronic states", "method": {"name": "r²SCAN, with Löwdin's projections of the states", "program": "our DFT code", "known_error": "In our tests on 61 crystals, our DFT code and VASP agreed within 0.05 eV on a centre and 1 point on a share nine times in ten, but another choice of orbitals often changes a share by 10 to 60% of itself, and typically moves a centre by 0.1 eV, or by 0.3 for an early metal's d and 0.7 for a metal's p."}, "notes": ["Our DFT code projects the states on free atoms' orbitals, made orthogonal by Löwdin's method, and our own script averages over energy, so counts and shares are approximate.", "A shell's centre is the mean energy of the middle 80% of its filled states, over all its element's atoms, and its marks are the means around their 10% and 90% points. Its count includes its share of the bonds, so a formally empty shell has one too.", "Energies are from the Fermi level, and states are counted down to −12 eV, or −17 for La 5d and Si 3p. A shell may have gaps between its marks, so its centre is a mean and needn't be a level. Weight in a distant band can pull a mark far out, and the centre too.", "Densities of states are of both spins, and are converged to about 5%, except beside narrow peaks and in dips. Those at the Fermi level are averaged over about 0.1 eV, so beside a steep edge they take in its tail.", "The rest of the states lies in shells that aren't named, such as most elements' outer s, or in no orbital, as between the atoms. Most metals' empty p shells aren't projected on, so their neighbours' counts and shares take in part of that weight.", "The d shell of La is wide enough to take in part of the neighbours' states, so its weight in the filled states and at the Fermi level can be too high.", "The f shell of La is empty in the free atom, so its count is mixed in from other states, and its weight in the filled states and at the Fermi level depends much on the projection.", "These states are calculated without spin–orbit coupling, which would split Ir 5d and Pt 5d."], "values": {"filled_shells": {"La 5d": {"electrons_per_atom": 2.3, "centre_eV": -3.03, "lower_mark_eV": -8.3, "upper_mark_eV": -0.3}, "La 4f": {"electrons_per_atom": 0.2, "centre_eV": -2.2, "lower_mark_eV": -5.7, "upper_mark_eV": -0.2}, "Ir 5d": {"electrons_per_atom": 8.1, "centre_eV": -3.26, "lower_mark_eV": -5.7, "upper_mark_eV": -1.3}, "Pt 5d": {"electrons_per_atom": 8.9, "centre_eV": -4.46, "lower_mark_eV": -6.4, "upper_mark_eV": -2.5}, "Si 3p": {"electrons_per_atom": 2.7, "centre_eV": -4.03, "lower_mark_eV": -7.7, "upper_mark_eV": -0.7}}, "states_at_the_fermi_level_per_eV_per_atom": 0.48, "mean_states_per_eV_per_atom_in_ranges_from_the_fermi_level": {"−1.5 to 0 eV": 0.52, "−0.3 to 0 eV": 0.58, "0 to 0.3 eV": 0.51, "0 to 1.5 eV": 0.42}, "shares_at_the_fermi_level_percent": {"Ir 5d": 28, "Si 3p": 28, "La 5d": 25, "Pt 5d": 6, "La 4f": 3, "the rest": 10}, "states_at_the_fermi_level_per_eV_per_atom_of_its_element": {"La 5d": 0.61, "La 4f": 0.073, "Ir 5d": 0.45, "Pt 5d": 0.27, "Si 3p": 0.33}}, "structure": {"cell": {"a": 4.198, "c": 10.072}, "sites": [["La", "2g", 0, 0.5, 0.2596], ["Ir", "1a", 0, 0, 0], ["Ir", "2g", 0, 0.5, 0.6251], ["Pt", "1b", 0.5, 0.5, 0], ["Si", "1c", 0.5, 0.5, 0.5], ["Si", "1d", 0, 0, 0.5], ["Si", "2g", 0, 0.5, 0.8659]], "relaxed_in": "r²SCAN", "starting_structure": "a calculated one from the Alexandria database"}, "ground_state": {"method": "r²SCAN", "program": "our DFT code", "energy_above_hull_meV_per_atom": 64, "magnetic_order": "none"}, "notes_on_the_results": {"notes": ["Within 1.5 eV of the Fermi level the density of states, per eV and atom and averaged over about 0.1 eV, is highest (0.66) at −0.25 eV. Within 1.5 eV of the Fermi level it is lowest (0.26) at +1.45 eV."]}, "run_times": {"this_property": ["Our DFT code, r²SCAN single point with density of states (10 atoms, 324 k-points, 1,792-point k-mesh for the density of states): 30 s on 16 vCPUs (AMD EPYC)."]}}